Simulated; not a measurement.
{"formula": "CaCuO2", "space_group": "Cmcm", "property": "electric field gradients and quadrupole couplings", "method": {"name": "r²SCAN+U (U = 3 eV on Cu)", "program": "dft", "known_error": "In our tests on 74 crystals, none a known magnet or with a U, 83 quadrupole couplings lay typically 10% from the measured ones, but small ones can be far off, and in four salts with nearly degenerate d orbitals Fe's Mössbauer splittings were mostly 1.6 to 3 times too large."}, "notes": ["The gradients are for atoms at rest. Vzz is the tensor's principal value of largest size. A coupling is the size of eQVzz/h, for the isotope's tabulated quadrupole moment Q (Stone, IAEA, INDC(NDS)-0833, 2021). A site's number counts its element's sites in the structure's order.", "The gradients are those of the magnetic state, whose order, uneven filling of the orbitals or slight distortion can give a site a gradient or an asymmetry that the structure's symmetry forbids. Where it makes a site's atoms differ, the largest is given. An NQR line leaves out the hyperfine field of that order, which would split it.", "The remaining notes are on the crystal's structure and ground state.", "In our tests on ten oxides and oxychlorides of divalent Cu, the gap in r²SCAN with a U missed measured ones by 0.4 eV on average, and was from 1.0 too narrow to 0.4 too wide.", "r²SCAN+U can choose the wrong magnetic order, or give one to a crystal that really has none."], "caution": "Some of these results are doubtful; see the notes after them.", "values": {"sites": {"Ca": {"Vzz_1e21_V_per_m2": -1.8, "asymmetry": 0.16, "isotope": "43Ca", "quadrupole_coupling_size_MHz": 1.78, "highest_NQR_line_MHz": 0.381}, "Cu": {"Vzz_1e21_V_per_m2": -2.63, "asymmetry": 0.63, "Vzz_axis": "along a", "isotope": "63Cu", "quadrupole_coupling_size_MHz": 14.0, "highest_NQR_line_MHz": 7.43}, "O1": {"Vzz_1e21_V_per_m2": 5.07, "asymmetry": 0.17, "isotope": "17O", "quadrupole_coupling_size_MHz": 3.14, "highest_NQR_line_MHz": 0.937}, "O2": {"Vzz_1e21_V_per_m2": 7.35, "asymmetry": 0.86, "isotope": "17O", "quadrupole_coupling_size_MHz": 4.55, "highest_NQR_line_MHz": 1.23}}}, "structure": {"cell": {"a": 3.296, "b": 15.853, "c": 3.825}, "sites": [["Ca", "4c", 0, 0.1722, 0.25], ["Cu", "4c", 0, 0.4376, 0.25], ["O", "4c", 0, 0.3166, 0.25], ["O", "4c", 0, 0.5595, 0.25]], "relaxed_in": "r²SCAN+U (U = 3 eV on Cu)", "starting_structure": "a calculated one from the Alexandria database"}, "ground_state": {"method": "r²SCAN+U", "program": "dft", "energy_above_hull_meV_per_atom": 18, "magnetic_order": "antiferromagnetic"}, "notes_on_the_results": {"notes": ["By Löwdin's projections, Cu's d orbitals hold 9.33 electrons, and dxy + dx²−y² − (dxz + dyz)/2 − dz² is −0.52, with z along the axis of Vzz. These counts move charge from anions to cations, so they compare only between sites with like neighbours, and to about 0.03 electron. A positive imbalance makes Vzz more positive, but uneven p orbitals, which aren't counted, often outweigh it.", "Where the asymmetry is near 1, Vzz's sign and axis say little.", "The remaining notes are on the crystal's structure and ground state.", "Another structure of this formula, one from the Materials Project in space group P4/mmm, lies 5 meV per atom below the crystal.", "The electrons with a U may settle in several states, and this is the lowest that a search found in this cell."]}, "run_times": {"this_property": ["r²SCAN+U single point with electric field gradients (16 atoms, 216 k-points, spin-polarised): 23 s on 16 vCPUs (AMD EPYC).", "r²SCAN+U single point (16 atoms, 216 k-points, spin-polarised): 30 s on 16 vCPUs (AMD EPYC).", "Together these used 14 vCPU-minutes."]}}